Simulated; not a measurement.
{"formula": "La5TaN6", "space_group": "C2/m", "property": "relaxed structure and formation energy", "method": {"name": "r²SCAN", "program": "dft", "known_error": "On compounds other than oxides and halides in our tests, it missed measured formation enthalpies by 0.06 eV per atom and volumes by 1.6% on average. Its competing phases and elements may have used any of our builds. Put on one zero, their energies agreed within 0.13 meV per atom in nine of ten, but about one magnetic run in fifty ended in another state."}, "notes": ["A learned potential took the relaxation's first steps, and DFT finished it. No distortion of lower symmetry was looked for, except any that an order of spins or orbitals brings, so the crystal may be unstable against one.", "The values with spin–orbit coupling rest on a further run, with no atom moved. All the others leave it out.", "The hull is built from a list of measured and predicted phases of these elements, in the same method. Most of those were relaxed by a learned potential and then loosely by DFT, which in a few left the potential's cell as it was.", "In our tests the cohesive energies of 22 transition metals missed by 0.4 eV per atom on average, and a compound carries its elements' errors in proportion.", "The states at the Fermi level are averaged over about 0.1 eV.", "A label such as La1 counts that element's sites, in the structure's order.", "The formation energy is relative to double hcp La, bcc Ta and N₂ molecules.", "Our list of phases has no other structure of this formula, so none was compared."], "values": {"formation_energy_eV_per_atom": -1.485, "energy_above_hull_meV_per_atom": 40, "cohesive_energy_eV_per_atom": 6.18, "band_gap_eV": 0.0, "states_at_fermi_level_per_eV_per_atom": 0.25, "unenhanced_sommerfeld_coefficient_mJ_per_K2_per_mol_of_atoms": 0.58, "density_g_per_cm3": 8.05, "volume_Å3_per_atom": 16.5, "magnetic_order": "none", "formation_energy_with_spin_orbit_eV_per_atom": -1.484, "band_gap_with_spin_orbit_eV": 0.0, "states_at_fermi_level_with_spin_orbit_per_eV_per_atom": 0.25, "dimensions_of_bonding": 3, "is_polar": false, "nearest_neighbours_Å": {"Ta–N": 2.19, "La–N": 2.5}, "neighbours": {"La1": "6 N (4 at 2.56 and 2 at 2.83 Å), 10 La (8 at 3.59 and 2 at 3.66 Å) and 2 Ta at 3.60 Å [LaN₆ octahedron, uneven bonds, angles 74 to 106°]", "La2": "6 N (2 at 2.50, 2 at 2.55 and 2 at 2.95 Å), 10 La at 3.54 to 3.66 Å and 2 Ta at 3.56 Å [LaN₆ octahedron, uneven bonds, angles 76 to 97°]", "La3": "6 N (2 at 2.57, 2 at 2.59 and 2 at 2.61 Å), 9 La (2 at 3.59, 6 at 3.60 and 1 at 3.63 Å) and 3 Ta at 3.61 Å [LaN₆ octahedron, angles 74 to 98°]", "Ta": "6 N (4 at 2.19 and 2 at 2.23 Å) and 12 La (4 at 3.56, 2 at 3.60 and 6 at 3.61 Å) [TaN₆ octahedron]", "N1": "1 Ta at 2.23 Å and 5 La (2 at 2.50, 2 at 2.61 and 1 at 2.83 Å)", "N2": "1 Ta at 2.19 Å and 5 La (4 at 2.55 to 2.59 and 1 at 2.95 Å)"}, "lowest_mixture_of_other_formulas": [{"formula": "La6N5", "space_group": "C2/m", "share_of_atoms": 0.458, "formation_energy_eV_per_atom": -1.408, "structure_is_from": "Alexandria"}, {"formula": "La3Ta2N6", "space_group": "I4/mmm", "share_of_atoms": 0.458, "formation_energy_eV_per_atom": -1.643, "structure_is_from": "the Materials Project"}, {"formula": "LaN", "space_group": "I4mm", "share_of_atoms": 0.083, "formation_energy_eV_per_atom": -1.531, "structure_is_from": "our own calculations"}], "energy_above_that_mixture_meV_per_atom": 40}, "structure": {"cell": {"a": 6.247, "b": 10.846, "c": 6.188, "beta": 109.19}, "sites": [["La", "2a", 0, 0, 0], ["La", "4g", 0, 0.337, 0], ["La", "4h", 0, 0.1675, 0.5], ["Ta", "2d", 0, 0.5, 0.5], ["N", "4i", 0.2868, 0, 0.7277], ["N", "8j", 0.215, 0.3582, 0.7164]], "relaxed_in": "r²SCAN", "before_relaxation": {"source": "a calculated one from the Alexandria database", "space_group": "C2/m", "cell": {"a": 6.258, "b": 10.869, "c": 6.201, "beta": 109.31}, "sites": [["La", "2a", 0, 0, 0], ["La", "4g", 0, 0.3372, 0], ["La", "4h", 0, 0.1674, 0.5], ["Ta", "2d", 0, 0.5, 0.5], ["N", "4i", 0.2857, 0, 0.7289], ["N", "8j", 0.2165, 0.3574, 0.7175]]}}, "notes_on_the_results": {"notes": ["Through their 6 N, La1 and La2 each share edges with 10 La and 2 Ta, and corners with 4 La (La–N–La 164 to 167°) and 2 Ta. Through its 6 N, La3 shares edges with 9 La and 3 Ta, and corners with 6 La (La–N–La 164 to 167°). Through its 6 N, Ta shares edges with 12 La, and corners with 6 La.", "The LaN in the mixture lies 12 meV per atom below a measured form, which is in space group Fm-3m (COD 1537959).", "The relaxed crystal is itself among the listed phases, one from Alexandria.", "No lower state came from starting with parallel spins."]}, "run_times": {"relaxation_and_ground_state": ["The learned potential PET-MAD, first guess at the structure, which DFT may not use (12 atoms): 15 s on 4 vCPUs (Intel Xeon).", "r²SCAN single point, 2 runs (12 atoms): 16 s (60 k-points, spin-polarised) and 16 s (192 k-points, light settings) on 4 vCPUs (AMD EPYC).", "r²SCAN single point, 3 runs (12 atoms): from 10 s (192 k-points, spin-polarised, light settings) to 15 s (8×8×8 k-mesh) on 16 vCPUs (AMD EPYC), summing to 36 s.", "r²SCAN relaxation (12 atoms, 6×6×6 k-mesh, 5 steps): 15 s on 16 vCPUs (AMD EPYC).", "r²SCAN single point with band energies (12 atoms, 240 k-points, bands at 306 k-points): 22 s on 16 vCPUs (AMD EPYC).", "r²SCAN single point with density of states (12 atoms, 5×5×5 k-mesh, 10×10×10 k-mesh for the density of states): 13 s on 16 vCPUs (Intel Xeon).", "r²SCAN+SOC single point with density of states (12 atoms, 5×5×5 k-mesh, 10×10×10 k-mesh for the density of states): 63 s on 16 vCPUs (AMD EPYC).", "Together these used 43 vCPU-minutes."]}}